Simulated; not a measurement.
{"material": "amorphous SiO₂/largely crystalline HfO₂ with an oxide layer of 75% Ac and 25% Sr", "family": "dipole layers between amorphous silica and largely crystalline hafnia", "design": {"dopant": "Ac", "codopant": "Sr", "share": 25}, "added_cations_1e14_per_cm2": {"Ac": 5.44, "Sr": 1.81}, "method": "Learned potentials made this structure. NEP89 quenched the two films, and PET-MAD relaxed them, and then, with every mass set to 25 u, melted the middle of the stack at 5000 K, held it at 3200 K for 4.5 ps, cooled it to 1400 K in 9 ps and then to 100 K, and relaxed it. r²SCAN at 500 eV (PAW, Γ point, dipole correction) then relaxed it for up to 12 steps, towards 0.12 eV/Å. Atoms tagged 0 stayed where the potentials put them, and those tagged 2 moved as one body. The undoped stacks' and crystalline oxides' values were calculated beforehand in the DFT code, with the same PAW files. A threshold shift is the vacuum step of a blank, which is the same stack with a layer of HfO₂, less this stack's.", "check_against_measurements": "This method missed its check: for six elements, differences between mean shifts were 0.32 V off, where 0.25 was allowed and predicting no change gives 0.44. That supports a large change's direction, and not its size. The other quantities are unchecked. No measured shift was compared for Ac. Measured with Sr alone, in other stacks: the most negative of five caps of unknown dose (Kirsch et al., Applied Physics Letters, 2008), whose shifts were 0.25 to 0.6 V in size (Sivasubramani et al., VLSI Symposium 2007).", "limits": "There is no silicon channel, gate metal or fixed charge, and the layer was put at the interface by hand. The potentials have no explicit long-range electrostatics. PET-MAD's energies favour large dipoles more than r²SCAN's do, so it probably exaggerates differences between layers. The slab's free faces can set its gap. The melt's height is fixed by an assumed volume for each oxide, which the added thickness mostly repeats.", "note": "This is one small glass. Its step scatters from glass to glass by 0.6 to 1.2 V, depending on the layer, so only the mean of many is a prediction. A state's shares are as the DFT code divides it among the atoms, and another division would give other shares.", "zero_of_the_shifts": "The blank only adds HfO₂ to HfO₂, which should shift nothing, yet its vacuum step lies 0.26 ± 0.05 V from that of the stack with no layer, for an unknown cause. So the zero of these shifts is unsure by about that much, and those from the blank were mostly more negative than the measured ones.", "threshold_shift_of_all_cells_V": {"mean": -0.721, "standard_error": 0.079, "cells": 128, "mean_from_the_stack_with_no_layer": -0.456}, "r2SCAN": {"vacuum_step_hafnia_less_silica_eV": 0.615, "slab_gap_eV": 2.98, "highest_filled_state_shares": {"O": 0.93, "Si": 0.0, "Hf": 0.04, "Ac": 0.02, "Sr": 0.01}, "lowest_empty_state_shares": {"O": 0.64, "Si": 0.34, "Hf": 0.0, "Ac": 0.0, "Sr": 0.02}, "threshold_shift_V": -2.032, "largest_force_left_eV_per_angstrom": 0.112, "dopants": {"Ac": {"effective_coordination_number": 6.38, "oxygen_bond_angstrom": 2.595, "share_of_its_oxygens_on_Si": 0.33, "share_of_its_oxygens_on_Hf": 0.7}, "Sr": {"effective_coordination_number": 4.34, "oxygen_bond_angstrom": 2.414, "share_of_its_oxygens_on_Si": 0.75, "share_of_its_oxygens_on_Hf": 0.25}}, "Si_O_Si_bridges": 41, "oxygens_on_one_Si": 14, "O_O_bonds": 0}, "structure_from_the_learned_potentials": {"cell_angstrom": [10.5, 10.5, 30.0], "elements": "O O O O O O Si O O O O O Si Si O O Si O O Si O O Si Si O O O Si O Si Si O O O O O Si O O O Si O O Si Si Si O Si Si Si Si Si O O Si Si O O O O O Si O O Si O O O O O O O Hf O Hf Hf O Hf Hf Hf O Hf O O O O O O O Hf Hf O Hf Hf O O O O Hf O O O Hf O O O O Hf O O O O O Hf O O O Hf Hf Hf O Hf O O O Hf Hf O O O O O O O O O O Hf Hf O O O Hf O Ac O O Ac Ac O O Ac O O Sr Ac O O O O Ac O Sr", "tags": "1101110100001111010000111111010101100110101000101111100111111001100000012111212122221221212121112122112121121112211121111222212211221222212111221111111111111111111", "positions_angstrom": [[7.311, 4.814, 11.017], [1.983, 7.706, 11.839], [5.738, 10.232, 6.382], [5.951, 8.413, 10.552], [0.676, 3.867, 12.978], [4.735, 1.33, 10.501], [6.43, 6.566, 7.61], [2.486, 5.384, 10.712], [1.25, 0.537, 7.495], [0.655, 1.933, 5.374], [3.642, 8.702, 6.82], [6.142, 5.999, 9.132], [7.233, 6.25, 17.769], [5.233, 7.033, 10.082], [10.042, 1.201, 9.147], [7.397, 0.771, 14.315], [0.728, 7.141, 8.011], [2.205, 1.732, 9.584], [9.621, 7.134, 5.464], [8.644, 1.46, 8.349], [10.139, 5.967, 7.768], [3.02, 0.403, 5.702], [7.299, 5.633, 12.474], [10.008, 4.527, 12.136], [7.439, 7.224, 12.265], [9.342, 3.281, 11.267], [8.03, 9.68, 11.601], [3.734, 5.095, 11.764], [0.461, 9.756, 5.269], [6.818, 8.71, 11.936], [0.999, 1.764, 8.532], [4.794, 6.305, 11.433], [2.16, 6.698, 7.359], [0.899, 7.408, 9.574], [6.782, 2.423, 11.684], [4.944, 6.432, 6.896], [1.363, 0.512, 5.878], [7.82, 2.559, 9.258], [9.914, 1.911, 14.901], [7.773, 0.113, 8.123], [3.474, 0.664, 9.772], [8.379, 9.39, 5.952], [7.028, 5.231, 19.062], [7.14, 9.61, 7.01], [4.124, 10.233, 6.759], [3.674, 7.267, 7.531], [7.667, 2.414, 16.826], [10.28, 2.947, 6.359], [1.398, 6.547, 10.908], [6.215, 10.192, 14.53], [1.931, 9.362, 11.874], [7.794, 3.282, 10.735], [4.942, 3.079, 15.471], [0.056, 8.493, 7.416], [9.87, 8.713, 5.963], [5.136, 2.378, 11.652], [0.488, 9.867, 11.409], [0.003, 5.82, 11.291], [4.465, 3.765, 11.21], [6.667, 9.293, 15.804], [4.812, 0.438, 15.114], [9.252, 5.818, 6.412], [8.962, 2.128, 6.897], [3.303, 5.095, 13.28], [4.161, 1.911, 14.652], [9.746, 4.379, 5.768], [3.961, 7.389, 9.126], [6.796, 8.162, 7.673], [7.65, 5.815, 6.818], [4.055, 0.388, 8.253], [0.745, 3.134, 7.675], [2.995, 9.938, 10.722], [5.193, 6.641, 23.201], [9.14, 4.168, 20.754], [1.863, 3.959, 18.203], [10.244, 2.579, 20.623], [5.192, 2.757, 24.674], [6.861, 7.863, 20.457], [3.442, 4.053, 24.304], [0.861, 3.178, 14.806], [1.693, 2.757, 24.676], [6.944, 9.304, 24.302], [10.443, 0.274, 22.916], [6.942, 2.803, 22.72], [10.339, 10.041, 18.534], [5.195, 8.009, 24.672], [5.192, 10.449, 24.726], [3.646, 8.037, 15.686], [3.441, 2.802, 22.719], [1.774, 9.061, 15.34], [3.443, 9.303, 24.302], [8.821, 1.311, 21.072], [6.94, 4.053, 24.304], [10.486, 5.939, 16.559], [8.059, 9.391, 20.195], [3.707, 7.575, 19.046], [3.443, 0.275, 22.912], [0.477, 2.397, 18.662], [8.691, 6.639, 23.202], [10.446, 8.054, 22.715], [6.362, 0.493, 18.386], [8.465, 6.763, 21.04], [10.443, 9.301, 24.303], [2.215, 4.215, 20.256], [3.444, 5.526, 22.915], [8.785, 6.652, 17.435], [4.886, 4.14, 20.525], [1.692, 6.639, 23.2], [1.053, 7.215, 15.586], [0.731, 5.629, 18.406], [2.087, 9.698, 20.05], [8.693, 8.008, 24.673], [8.692, 10.45, 24.731], [7.188, 4.265, 20.799], [3.681, 4.923, 18.119], [2.568, 2.04, 14.82], [10.444, 2.801, 22.722], [6.856, 0.585, 20.275], [1.537, 0.502, 18.643], [3.617, 5.722, 19.999], [2.348, 10.17, 17.038], [5.194, 1.39, 23.201], [3.444, 8.052, 22.717], [1.692, 5.199, 24.727], [5.192, 5.199, 24.728], [3.553, 8.604, 20.73], [1.692, 1.389, 23.203], [8.694, 2.758, 24.676], [6.594, 7.63, 18.407], [9.793, 4.472, 15.495], [8.689, 5.199, 24.73], [6.941, 5.525, 22.914], [10.38, 9.694, 15.376], [6.946, 8.054, 22.716], [1.692, 8.008, 24.671], [6.945, 0.277, 22.914], [1.694, 10.448, 24.729], [3.491, 2.592, 20.653], [10.442, 4.053, 24.306], [5.079, 1.4, 21.097], [5.113, 6.775, 21.099], [2.073, 6.925, 20.991], [8.695, 1.39, 23.205], [10.44, 5.525, 22.916], [4.795, 9.203, 17.386], [6.275, 5.149, 13.589], [5.403, 9.4, 20.491], [10.408, 7.92, 19.995], [4.174, 5.733, 15.34], [3.155, 2.109, 18.674], [5.929, 9.285, 13.183], [7.684, 3.313, 14.75], [6.421, 5.511, 16.585], [1.749, 4.384, 16.237], [9.64, 0.143, 13.253], [5.71, 3.043, 17.871], [1.637, 1.664, 21.044], [2.155, 9.706, 13.44], [7.057, 2.611, 19.827], [4.63, 1.941, 13.092], [8.652, 0.195, 16.76], [8.781, 5.106, 13.045], [9.464, 9.161, 9.88]]}, "structure_after_r2SCAN": {"cell_angstrom": [10.5, 10.5, 30.0], "elements": "O O O O O O Si O O O O O Si Si O O Si O O Si O O Si Si O O O Si O Si Si O O O O O Si O O O Si O O Si Si Si O Si Si Si Si Si O O Si Si O O O O O Si O O Si O O O O O O O Hf O Hf Hf O Hf Hf Hf O Hf O O O O O O O Hf Hf O Hf Hf O O O O Hf O O O Hf O O O O Hf O O O O O Hf O O O Hf Hf Hf O Hf O O O Hf Hf O O O O O O O O O O Hf Hf O O O Hf O Ac O O Ac Ac O O Ac O O Sr Ac O O O O Ac O Sr", "tags": "1101110100001111010000111111010101100110101000101111100111111001100000012111212122221221212121112122112121121112211121111222212211221222212111221111111111111111111", "positions_angstrom": [[7.307, 4.762, 10.987], [2.07, 7.611, 11.795], [5.738, 10.232, 6.382], [5.987, 8.316, 10.625], [0.723, 3.602, 12.862], [4.756, 1.273, 10.506], [6.43, 6.566, 7.61], [2.508, 5.272, 10.69], [1.25, 0.537, 7.495], [0.655, 1.933, 5.374], [3.642, 8.702, 6.82], [6.142, 5.999, 9.132], [7.551, 5.842, 17.848], [5.217, 6.986, 10.115], [10.043, 1.198, 9.139], [7.569, 0.642, 14.316], [0.728, 7.141, 8.011], [2.206, 1.692, 9.581], [9.621, 7.134, 5.464], [8.644, 1.46, 8.349], [10.139, 5.967, 7.768], [3.02, 0.403, 5.702], [7.337, 5.462, 12.504], [10.076, 4.38, 12.1], [7.456, 7.054, 12.342], [9.394, 3.269, 11.081], [8.148, 9.474, 11.649], [3.731, 4.983, 11.793], [0.461, 9.756, 5.269], [6.9, 8.552, 11.997], [0.999, 1.764, 8.532], [4.769, 6.206, 11.427], [2.16, 6.698, 7.359], [0.898, 7.338, 9.581], [6.853, 2.338, 11.619], [4.944, 6.432, 6.896], [1.363, 0.512, 5.878], [7.792, 2.561, 9.189], [10.175, 1.679, 14.926], [7.773, 0.113, 8.123], [3.487, 0.628, 9.787], [8.379, 9.39, 5.952], [7.356, 4.833, 19.151], [7.14, 9.61, 7.01], [4.124, 10.233, 6.759], [3.674, 7.267, 7.531], [8.001, 2.164, 16.914], [10.28, 2.947, 6.359], [1.439, 6.453, 10.907], [6.424, 10.041, 14.59], [2.058, 9.262, 11.919], [7.815, 3.253, 10.685], [5.138, 2.837, 15.54], [0.056, 8.493, 7.416], [9.87, 8.713, 5.963], [5.212, 2.281, 11.681], [0.606, 9.804, 11.512], [0.059, 5.748, 11.352], [4.488, 3.653, 11.27], [6.959, 9.136, 15.824], [5.003, 0.229, 15.159], [9.252, 5.818, 6.412], [8.962, 2.128, 6.897], [3.27, 4.963, 13.299], [4.358, 1.691, 14.692], [9.746, 4.379, 5.768], [3.961, 7.389, 9.126], [6.796, 8.162, 7.673], [7.65, 5.815, 6.818], [4.055, 0.388, 8.253], [0.745, 3.134, 7.675], [3.034, 9.87, 10.696], [5.548, 6.231, 23.299], [9.464, 3.756, 20.909], [2.158, 3.574, 18.278], [10.583, 2.19, 20.72], [5.548, 2.347, 24.772], [7.208, 7.461, 20.523], [3.798, 3.643, 24.402], [1.055, 2.977, 14.732], [2.048, 2.347, 24.774], [7.3, 8.894, 24.4], [10.798, -0.136, 23.014], [7.298, 2.393, 22.818], [10.7, 9.656, 18.658], [5.551, 7.599, 24.77], [5.548, 10.039, 24.824], [3.956, 7.785, 15.698], [3.796, 2.392, 22.817], [2.088, 8.793, 15.414], [3.798, 8.893, 24.4], [9.182, 0.905, 21.176], [7.296, 3.643, 24.402], [10.834, 5.593, 16.642], [8.404, 8.986, 20.269], [4.071, 7.167, 19.132], [3.798, -0.135, 23.01], [0.785, 2.004, 18.757], [9.046, 6.229, 23.3], [10.802, 7.643, 22.814], [6.718, 0.122, 18.477], [8.794, 6.364, 21.144], [10.799, 8.891, 24.401], [2.541, 3.81, 20.334], [3.8, 5.116, 23.013], [9.106, 6.208, 17.523], [5.207, 3.733, 20.584], [2.048, 6.229, 23.298], [1.383, 6.942, 15.764], [1.052, 5.24, 18.511], [2.533, 9.334, 20.105], [9.049, 7.598, 24.771], [9.048, 10.04, 24.829], [7.522, 3.872, 20.897], [3.964, 4.538, 18.175], [2.762, 1.825, 14.789], [10.799, 2.391, 22.82], [7.194, 0.185, 20.368], [1.884, 0.124, 18.743], [3.946, 5.317, 20.068], [2.669, 9.85, 17.104], [5.55, 0.98, 23.299], [3.8, 7.642, 22.815], [2.048, 4.789, 24.825], [5.548, 4.789, 24.827], [3.924, 8.181, 20.821], [2.048, 0.979, 23.302], [9.05, 2.348, 24.775], [6.918, 7.23, 18.472], [10.073, 4.324, 15.365], [9.045, 4.789, 24.828], [7.297, 5.115, 23.012], [10.695, 9.41, 15.462], [7.302, 7.644, 22.814], [2.048, 7.597, 24.769], [7.301, -0.133, 23.012], [2.049, 10.038, 24.827], [3.826, 2.184, 20.74], [10.797, 3.643, 24.404], [5.413, 0.996, 21.202], [5.463, 6.365, 21.197], [2.447, 6.527, 21.096], [9.05, 0.98, 23.303], [10.796, 5.115, 23.014], [5.118, 8.874, 17.466], [6.317, 4.922, 13.59], [5.767, 8.995, 20.6], [10.755, 7.541, 20.088], [4.371, 5.423, 15.389], [3.485, 1.733, 18.766], [6.061, 9.156, 13.244], [7.898, 3.148, 14.851], [6.728, 5.122, 16.653], [1.931, 4.026, 16.315], [9.78, -0.183, 13.447], [6.007, 2.716, 17.976], [1.975, 1.262, 21.152], [2.384, 9.498, 13.472], [7.392, 2.213, 19.948], [4.81, 1.771, 13.123], [8.966, -0.027, 16.9], [8.828, 4.904, 13.015], [9.6, 9.203, 9.951]]}, "run_times": ["melt and quench of 2 cells with the learned potential PET-MAD, 64 runs (163 atoms): 2,123 to 6,211 s each on 4 vCPUs (AMD EPYC, Intel Xeon).", "r²SCAN relaxation, 128 runs (163 atoms): 343 to 2,501 s each on 16 vCPUs (AMD EPYC, Intel Xeon).", "HSE06 single point, 4 runs (163 atoms): 776 to 2,224 s each on 16 vCPUs (AMD EPYC, Intel Xeon)."]}